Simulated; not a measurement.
{"material": "amorphous SiO₂/largely crystalline HfO₂ with an oxide layer of 75% Zr and 25% Ce", "family": "dipole layers between amorphous silica and largely crystalline hafnia", "design": {"dopant": "Ce", "codopant": "Zr", "share": 75}, "added_cations_1e14_per_cm2": {"Ce": 1.81, "Zr": 5.44}, "method": "Learned potentials made this structure. NEP89 quenched the two films, and PET-MAD relaxed them, and then, with every mass set to 25 u, melted the middle of the stack at 5000 K, held it at 3200 K for 4.5 ps, cooled it to 1400 K in 9 ps and then to 100 K, and relaxed it. r²SCAN at 500 eV (PAW, Γ point, dipole correction) then relaxed it for up to 12 steps, towards 0.12 eV/Å. Atoms tagged 0 stayed where the potentials put them, and those tagged 2 moved as one body. The undoped stacks' and crystalline oxides' values were calculated beforehand in the DFT code, with the same PAW files. A threshold shift is the vacuum step of a blank, which is the same stack with a layer of HfO₂, less this stack's.", "check_against_measurements": "This method missed its check: for six elements, differences between mean shifts were 0.32 V off, where 0.25 was allowed and predicting no change gives 0.44. That supports a large change's direction, and not its size. The other quantities are unchecked. No measured shift was compared for Ce. No measured shift was compared for Zr.", "limits": "There is no silicon channel, gate metal or fixed charge, and the layer was put at the interface by hand. The potentials have no explicit long-range electrostatics. PET-MAD's energies favour large dipoles more than r²SCAN's do, so it probably exaggerates differences between layers. The slab's free faces can set its gap. The melt's height is fixed by an assumed volume for each oxide, which the added thickness mostly repeats.", "note": "This is one small glass. Its step scatters from glass to glass by 0.6 to 1.2 V, depending on the layer, so only the mean of many is a prediction. A state's shares are as the DFT code divides it among the atoms, and another division would give other shares.", "zero_of_the_shifts": "The blank only adds HfO₂ to HfO₂, which should shift nothing, yet its vacuum step lies 0.26 ± 0.05 V from that of the stack with no layer, for an unknown cause. So the zero of these shifts is unsure by about that much, and those from the blank were mostly more negative than the measured ones.", "threshold_shift_of_all_cells_V": {"mean": -0.289, "standard_error": 0.06, "cells": 124, "mean_from_the_stack_with_no_layer": -0.02}, "r2SCAN": {"vacuum_step_hafnia_less_silica_eV": -1.245, "slab_gap_eV": 1.92, "highest_filled_state_shares": {"O": 0.93, "Si": 0.0, "Hf": 0.02, "Ce": 0.04, "Zr": 0.01}, "lowest_empty_state_shares": {"O": 0.05, "Si": 0.0, "Hf": 0.0, "Ce": 0.94, "Zr": 0.0}, "threshold_shift_V": 0.247, "largest_force_left_eV_per_angstrom": 0.058, "dopants": {"Ce": {"effective_coordination_number": 5.57, "oxygen_bond_angstrom": 2.256, "share_of_its_oxygens_on_Si": 0.25, "share_of_its_oxygens_on_Hf": 0.58}, "Zr": {"effective_coordination_number": 5.34, "oxygen_bond_angstrom": 2.082, "share_of_its_oxygens_on_Si": 0.1, "share_of_its_oxygens_on_Hf": 0.87}}, "Si_O_Si_bridges": 46, "oxygens_on_one_Si": 5, "O_O_bonds": 0}, "structure_from_the_learned_potentials": {"cell_angstrom": [10.5, 10.5, 30.0], "elements": "O O Si Si Si Si O Si O O O Si O O O O O O O O Si Si Si Si O O O O O O O Si O O O O O O Si O Si O O O Si Si Si Si O O Si Si Si O O O Si O O O O O O Si Si Si O O O O O O Hf O O O Hf O Hf O O Hf Hf O Hf O O O O Hf O Hf Hf O O O O O O O O O O O O O O O O Hf O O Hf Hf O Hf O O O O Hf Hf Hf O Hf Hf Hf Hf O O O O O O Hf O O O O Hf Hf O O Hf O O O O O O O Ce O O O Zr Zr Zr O Zr O O O Zr Zr O O Ce", "tags": "010000111110011101010010010000100010011011011011111011111011000100110000112111222221222122211122112221212111111212222112121212211211222112112121111111111111111111111111", "positions_angstrom": [[1.488, 1.186, 7.294], [3.677, 1.039, 10.687], [5.208, 3.607, 6.638], [2.001, 6.512, 8.859], [0.108, 1.765, 7.988], [2.524, 10.424, 7.068], [0.303, 3.392, 11.464], [7.865, 0.984, 11.989], [1.512, 1.047, 12.016], [3.897, 0.678, 13.333], [5.655, 9.271, 13.449], [10.142, 4.735, 8.288], [2.964, 9.984, 8.587], [7.46, 8.677, 11.192], [4.309, 9.885, 15.654], [5.252, 9.449, 10.067], [0.076, 7.246, 5.494], [6.309, 7.005, 12.488], [6.92, 10.474, 6.506], [9.186, 5.799, 16.879], [5.449, 0.636, 6.84], [6.545, 5.991, 6.779], [5.163, 6.032, 11.965], [3.738, 6.014, 6.503], [5.057, 3.62, 8.254], [6.526, 3.707, 10.29], [7.717, 6.801, 6.024], [5.443, 2.107, 6.161], [2.614, 6.814, 5.67], [1.752, 9.341, 6.136], [2.228, 7.164, 10.308], [5.653, 4.68, 9.317], [9.348, 0.839, 7.479], [1.266, 7.563, 7.862], [8.292, 4.348, 12.087], [9.539, 5.99, 7.468], [3.376, 6.123, 8.088], [3.763, 6.713, 12.416], [9.658, 4.527, 11.24], [9.103, 8.836, 6.609], [5.064, 0.013, 14.31], [0.329, 1.588, 9.589], [10.342, 3.314, 7.508], [9.453, 1.272, 11.855], [6.815, 3.716, 11.887], [9.23, 7.217, 6.423], [2.99, 0.361, 12.032], [6.986, 8.526, 12.775], [4.874, 5.63, 10.394], [9.264, 4.549, 9.655], [0.32, 1.808, 11.205], [4.172, 0.146, 9.465], [2.581, 7.658, 11.821], [6.968, 2.237, 12.514], [10.311, 5.834, 11.896], [8.093, 8.056, 13.911], [0.562, 6.113, 13.31], [7.96, 9.428, 8.703], [2.876, 9.258, 11.796], [7.251, 0.647, 10.539], [6.523, 4.466, 6.212], [3.907, 4.44, 6.075], [3.986, 0.092, 6.32], [6.917, 9.635, 10.013], [1.427, 7.761, 6.246], [8.323, 10.082, 7.277], [8.79, 0.411, 16.871], [5.625, 4.573, 12.623], [5.176, 6.732, 6.312], [1.083, 5.178, 8.899], [6.45, 5.825, 8.43], [5.37, 0.556, 8.46], [7.326, 1.649, 20.454], [9.193, 5.665, 20.746], [7.434, 4.307, 22.684], [7.35, 5.566, 18.796], [8.951, 9.301, 18.415], [0.508, 5.655, 18.805], [7.435, 8.088, 24.062], [0.439, 6.841, 22.481], [3.934, 4.313, 22.693], [5.685, 5.424, 22.967], [3.933, 8.091, 24.068], [0.24, 3.027, 18.896], [5.685, 0.18, 22.975], [0.434, 4.312, 22.693], [9.184, 1.542, 24.455], [1.699, 4.318, 16.952], [2.183, 1.547, 24.462], [3.934, 2.843, 24.086], [5.685, 1.544, 24.453], [9.156, 4.519, 18.43], [7.443, 6.964, 20.308], [2.199, 2.925, 20.583], [2.185, 9.239, 24.499], [2.184, 3.992, 24.506], [5.8, 0.774, 17.614], [2.062, 0.368, 20.742], [9.181, 3.987, 24.504], [0.437, 9.566, 22.683], [3.927, 1.594, 22.5], [8.996, 8.394, 16.475], [2.183, 6.797, 24.446], [9.146, 8.234, 20.33], [7.433, 1.589, 22.498], [5.701, 5.629, 20.792], [6.114, 7.144, 15.95], [9.2, 0.999, 20.98], [0.095, 0.284, 18.847], [5.781, 4.27, 19.0], [8.947, 3.056, 16.915], [3.922, 6.842, 22.482], [1.924, 9.655, 18.733], [0.436, 8.089, 24.067], [5.686, 9.235, 24.494], [2.184, 0.185, 22.98], [7.434, 9.562, 22.676], [1.959, 0.843, 17.283], [2.283, 8.139, 20.12], [3.933, 9.566, 22.683], [4.304, 7.909, 16.423], [0.434, 2.842, 24.087], [3.843, 1.655, 20.334], [9.186, 6.792, 24.435], [0.499, 1.649, 20.409], [9.184, 5.423, 22.967], [2.184, 5.429, 22.971], [4.0, 6.921, 20.257], [5.592, 0.404, 20.841], [5.688, 3.989, 24.505], [7.597, 0.099, 19.248], [5.521, 2.86, 20.409], [5.683, 6.795, 24.433], [0.436, 1.594, 22.5], [7.434, 2.84, 24.083], [2.21, 5.65, 20.778], [3.679, 2.739, 18.522], [9.183, 9.232, 24.492], [4.606, 7.953, 18.393], [3.861, 1.378, 16.996], [9.186, 0.179, 22.976], [5.676, 8.169, 20.672], [7.433, 6.836, 22.479], [2.147, 4.31, 19.072], [7.267, 8.219, 18.595], [6.109, 1.104, 14.957], [3.959, 5.34, 18.863], [0.278, 8.267, 18.464], [0.048, 1.26, 15.118], [1.386, 7.465, 12.885], [3.219, 6.382, 15.755], [9.627, 9.908, 14.658], [7.841, 3.155, 19.326], [3.825, 0.049, 18.936], [7.876, 10.296, 13.077], [5.759, 9.569, 19.184], [2.753, 4.455, 15.347], [8.028, 6.892, 15.596], [6.095, 3.456, 17.163], [10.46, 1.655, 17.041], [2.422, 8.486, 17.183], [1.556, 4.917, 13.815], [3.635, 2.695, 15.559], [0.377, 7.038, 20.31], [7.107, 1.868, 16.582], [10.099, 6.439, 14.572], [0.732, 8.88, 15.211], [0.744, 7.133, 16.531]]}, "structure_after_r2SCAN": {"cell_angstrom": [10.5, 10.5, 30.0], "elements": "O O Si Si Si Si O Si O O O Si O O O O O O O O Si Si Si Si O O O O O O O Si O O O O O O Si O Si O O O Si Si Si Si O O Si Si Si O O O Si O O O O O O Si Si Si O O O O O O Hf O O O Hf O Hf O O Hf Hf O Hf O O O O Hf O Hf Hf O O O O O O O O O O O O O O O O Hf O O Hf Hf O Hf O O O O Hf Hf Hf O Hf Hf Hf Hf O O O O O O Hf O O O O Hf Hf O O Hf O O O O O O O Ce O O O Zr Zr Zr O Zr O O O Zr Zr O O Ce", "tags": "010000111110011101010010010000100010011011011011111011111011000100110000112111222221222122211122112221212111111212222112121212211211222112112121111111111111111111111111", "positions_angstrom": [[1.488, 1.186, 7.294], [3.65, 1.025, 10.684], [5.208, 3.607, 6.638], [2.001, 6.512, 8.859], [0.108, 1.765, 7.988], [2.524, 10.424, 7.068], [0.125, 3.352, 11.482], [7.748, 0.997, 11.896], [1.438, 1.055, 11.974], [3.773, 0.648, 13.302], [5.47, 9.193, 13.405], [10.142, 4.735, 8.288], [2.964, 9.984, 8.587], [7.403, 8.67, 11.119], [4.063, 9.822, 15.588], [5.211, 9.428, 10.047], [0.076, 7.246, 5.494], [6.206, 7.001, 12.368], [6.92, 10.474, 6.506], [8.702, 5.881, 16.702], [5.449, 0.636, 6.84], [6.545, 5.991, 6.779], [5.057, 6.004, 11.929], [3.738, 6.014, 6.503], [5.057, 3.62, 8.254], [6.519, 3.715, 10.287], [7.717, 6.801, 6.024], [5.443, 2.107, 6.161], [2.614, 6.814, 5.67], [1.752, 9.341, 6.136], [2.199, 7.156, 10.306], [5.653, 4.68, 9.317], [9.348, 0.839, 7.479], [1.266, 7.563, 7.862], [8.214, 4.429, 12.082], [9.539, 5.99, 7.468], [3.376, 6.123, 8.088], [3.674, 6.684, 12.419], [9.557, 4.536, 11.185], [9.103, 8.836, 6.609], [4.898, -0.061, 14.275], [0.282, 1.584, 9.587], [10.342, 3.314, 7.508], [9.361, 1.146, 11.818], [6.762, 3.751, 11.886], [9.23, 7.217, 6.423], [2.896, 0.347, 11.99], [6.822, 8.538, 12.664], [4.794, 5.586, 10.365], [9.202, 4.518, 9.602], [0.212, 1.777, 11.198], [4.172, 0.146, 9.465], [2.506, 7.645, 11.819], [6.935, 2.268, 12.482], [10.237, 5.885, 11.713], [7.926, 8.068, 13.791], [0.418, 6.091, 13.172], [7.96, 9.428, 8.703], [2.781, 9.244, 11.769], [7.151, 0.676, 10.446], [6.523, 4.466, 6.212], [3.907, 4.44, 6.075], [3.986, 0.092, 6.32], [6.871, 9.638, 9.952], [1.427, 7.761, 6.246], [8.323, 10.082, 7.277], [8.469, 0.529, 16.72], [5.551, 4.57, 12.61], [5.176, 6.732, 6.312], [1.083, 5.178, 8.899], [6.45, 5.825, 8.43], [5.37, 0.556, 8.46], [6.816, 1.609, 20.154], [8.738, 5.591, 20.404], [6.935, 4.292, 22.405], [6.838, 5.487, 18.578], [8.523, 9.317, 18.204], [0.126, 5.664, 18.444], [6.936, 8.073, 23.784], [-0.06, 6.826, 22.202], [3.436, 4.298, 22.414], [5.186, 5.408, 22.688], [3.434, 8.076, 23.789], [-0.328, 3.096, 18.815], [5.186, 0.164, 22.696], [-0.064, 4.297, 22.414], [8.685, 1.527, 24.176], [1.098, 3.789, 16.725], [1.684, 1.532, 24.184], [3.435, 2.828, 23.808], [5.186, 1.529, 24.174], [8.667, 4.553, 18.208], [6.955, 6.938, 20.021], [1.754, 2.877, 20.314], [1.686, 9.224, 24.22], [1.685, 3.976, 24.227], [5.411, 0.957, 17.628], [1.617, 0.342, 20.482], [8.682, 3.972, 24.226], [-0.062, 9.551, 22.404], [3.428, 1.579, 22.221], [8.52, 8.472, 16.286], [1.684, 6.782, 24.167], [8.682, 8.166, 20.068], [6.934, 1.574, 22.219], [5.188, 5.607, 20.51], [5.642, 7.087, 15.695], [8.699, 1.026, 20.705], [-0.314, 0.31, 18.622], [5.224, 4.219, 18.722], [8.594, 3.186, 16.628], [3.424, 6.827, 22.203], [1.475, 9.672, 18.512], [-0.063, 8.074, 23.788], [5.188, 9.22, 24.216], [1.686, 0.17, 22.701], [6.936, 9.547, 22.397], [1.585, 0.845, 17.097], [1.827, 8.103, 19.871], [3.434, 9.551, 22.404], [3.822, 7.779, 16.24], [-0.065, 2.827, 23.808], [3.405, 1.614, 20.069], [8.687, 6.777, 24.156], [0.016, 1.63, 20.17], [8.686, 5.408, 22.688], [1.685, 5.414, 22.692], [3.518, 6.882, 20.003], [5.113, 0.378, 20.579], [5.189, 3.974, 24.226], [7.146, -0.031, 19.104], [5.063, 2.855, 20.193], [5.184, 6.78, 24.154], [-0.063, 1.579, 22.221], [6.935, 2.825, 23.804], [1.69, 5.608, 20.518], [3.295, 2.727, 18.285], [8.684, 9.217, 24.214], [4.17, 7.842, 18.161], [3.511, 1.304, 16.777], [8.687, 0.164, 22.697], [5.206, 8.152, 20.422], [6.934, 6.821, 22.2], [1.652, 4.234, 18.833], [6.82, 8.17, 18.31], [5.919, 1.013, 14.956], [3.423, 5.302, 18.602], [-0.154, 8.294, 18.246], [-0.258, 1.36, 14.937], [1.31, 7.427, 12.879], [2.65, 6.197, 15.782], [9.161, 10.048, 14.624], [7.283, 2.971, 18.799], [3.398, -0.025, 18.679], [7.583, 10.301, 12.954], [5.311, 9.52, 18.926], [2.285, 4.263, 15.233], [7.562, 6.931, 15.435], [5.604, 3.604, 16.824], [10.186, 1.838, 16.816], [2.008, 8.513, 16.938], [1.341, 4.809, 13.589], [3.318, 2.607, 15.329], [-0.06, 6.997, 20.016], [6.774, 2.043, 16.572], [9.915, 6.34, 14.418], [0.275, 8.91, 15.03], [0.307, 7.192, 16.303]]}, "run_times": ["melt and quench of 2 cells with the learned potential PET-MAD, 64 runs (168 atoms): 2,177 to 7,781 s each on 4 vCPUs (AMD EPYC, Intel Xeon).", "r²SCAN relaxation, 128 runs (168 atoms): 385 to 3,536 s each on 16 vCPUs (AMD EPYC, Intel Xeon).", "HSE06 single point, 4 runs (168 atoms): 550 to 2,776 s each on 16 vCPUs (AMD EPYC, Intel Xeon)."]}